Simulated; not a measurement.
{"formula": "Sm(NO3)3·6H2O", "space_group": "P-1", "property": "Bader charges", "method": {"name": "r²SCAN+rVV10, with Bader's analysis of the density", "program": "our DFT code", "known_error": "In our tests on ten compounds of lanthanides with 4f in the core, our DFT code's charge on the lanthanide was 0.03 to 0.08 e higher than VASP's, and no other element's differed by more."}, "notes": ["Sites are numbered by element in the order of the structure's list, and are given only where an element's atoms differ by 0.05 e or more.", "A Bader charge is not an oxidation state: in a salt it's usually smaller, and in an alloy it also counts how the atoms share the space.", "Our own script averages the atoms' charges, and gives any maximum of the density on a bond between two like atoms of a non-metal or metalloid to those atoms.", "The remaining notes are on the crystal's structure and ground state.", "Sm is calculated as trivalent, with its 4f electrons held in the core, so their moment and levels are left out. Its PAW file is pslibrary's, regenerated with an added f projector that was set by agreement with VASP.", "Sm's empty 4f level may really lie below the conduction band, and narrow the gap.", "The gap in r²SCAN+rVV10 is usually too narrow, unless a real 4f level lies inside it."], "caution": "The crystal's structure or ground state is in some doubt; see the notes after the results.", "values": {"mean_charges_e": {"N": 0.89, "H": 0.64, "Sm": 2.34, "O": -0.85}, "charges_of_unlike_sites_e": {"O1": -0.54, "O2": -0.59, "O3": -0.59, "O4": -0.58, "O5": -0.57, "O6": -1.27, "O7": -0.64, "O8": -0.62, "O9": -1.27, "O10": -1.24, "O11": -1.23, "O12": -1.23, "O13": -0.5, "O14": -0.54, "O15": -1.29}, "mean_basin_volumes_Å3": {"N": 5.7, "H": 1.8, "Sm": 14.4, "O": 15.8}}, "structure": {"cell": {"a": 6.563, "b": 9.065, "c": 11.473, "alpha": 108.31, "beta": 92.1, "gamma": 113.12}, "sites": [["N", "2i", 0.0515, 0.2292, 0.3139], ["N", "2i", 0.256, 0.3308, 0.6764], ["N", "2i", 0.2669, 0.3383, 1.0057], ["H", "2i", 0.1731, 0.6307, 0.8033], ["H", "2i", 0.2307, 0.0344, 0.0089], ["H", "2i", 0.2442, 0.024, 0.5127], ["H", "2i", 0.1902, 0.5955, 0.4708], ["H", "2i", 0.2396, 0.6099, 0.1158], ["H", "2i", 0.2534, 0.8604, 0.9758], ["H", "2i", 0.2702, 0.8514, 0.4531], ["H", "2i", 0.394, 0.6684, 0.8851], ["H", "2i", 0.4537, 0.7597, 0.2105], ["H", "2i", 0.4275, 0.6603, 0.4387], ["H", "2i", 0.4428, 0.8187, 0.6334], ["H", "2i", 0.4451, 0.8375, 0.7763], ["Sm", "2i", 0.1014, 0.9048, 0.2261], ["O", "2i", 0.0215, 0.3609, 0.3483], ["O", "2i", 0.0528, 0.1557, 0.2003], ["O", "2i", 0.0792, 0.1596, 0.3891], ["O", "2i", 0.1071, 0.3662, 0.7275], ["O", "2i", 0.1205, 0.3862, 0.9821], ["O", "2i", 0.2299, 0.9491, 0.043], ["O", "2i", 0.2611, 0.1899, 0.6738], ["O", "2i", 0.2533, 0.1957, 0.9318], ["O", "2i", 0.2444, 0.9423, 0.4342], ["O", "2i", 0.2987, 0.7267, 0.1761], ["O", "2i", 0.3034, 0.7229, 0.8635], ["O", "2i", 0.3239, 0.6999, 0.4839], ["O", "2i", 0.3901, 0.4258, 0.6315], ["O", "2i", 0.4209, 0.427, 0.0972], ["O", "2i", 0.4851, 0.1026, 0.2801]], "relaxed_in": "r²SCAN+rVV10", "starting_structure": "a calculated one from the Materials Project"}, "ground_state": {"method": "r²SCAN+rVV10", "program": "our DFT code", "energy_above_hull_meV_per_atom": 0, "magnetic_order_without_4f_moments": "none"}, "notes_on_the_results": {"notes": ["The remaining notes are on the crystal's structure and ground state.", "Learned potentials relaxed some other structures of this formula and put them higher, and DFT didn't calculate them, so one may still be lower."]}, "run_times": {"this_property": ["Our DFT code, r²SCAN+rVV10 single point with Bader charges (62 atoms, 72 k-points): 56 s on 16 vCPUs (Intel Xeon)."]}}